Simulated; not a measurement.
{"formula": "Mn3FeO8", "space_group": "R-3m", "property": "refractive index and optical absorption", "method": {"name": "r²SCAN+U+rVV10 by independent particles, moved to HSE06's gap, without excitons, local fields, phonons or spin–orbit coupling", "program": "dft", "known_error": "We have no test on magnets, and in our tests on 54 other crystals with direct gaps over 1.2 eV, it missed the refractive index measured below the gap by 3% on average."}, "notes": ["In a magnet one shift for all transitions is crude, and those within an ion's own shell, which colour many such crystals, are missing. Local fields would lower the index and the absorption most for light polarised perpendicular to its layers. In our tests on four layered semiconductors, that index less the one within the layers was 0.2 to 0.6 too high, so a large birefringence may be half the real one, and a small one many times too small or of the wrong sign.", "The onsets share the error of HSE06's gap. In our tests on 44 magnetic insulators of 3d metals, HSE06 missed the measured gap, mostly an edge of absorption, by 0.7 eV on average, and was usually too wide.", "Coordinates of k are in the reciprocal axes of the conventional cell.", "The remaining notes are on the crystal's structure and ground state.", "In our tests on oxides, the gap in r²SCAN with a U missed measured ones by 0.5 eV on average, and was about as often too wide as too narrow.", "r²SCAN+U+rVV10 can choose the wrong magnetic order, or give one to a crystal that really has none."], "caution": "Some of these results are doubtful; see the notes after them.", "structure": {"cell": {"a": 5.709, "c": 13.243}, "sites": [["Mn", "9d", 0.5, 0, 0.5], ["Fe", "3b", 0, 0, 0.5], ["O", "6c", 0, 0, 0.238], ["O", "18h", 0.1675, 0.8325, 0.0951]], "relaxed_in": "r²SCAN+U+rVV10 (U = 1.7 eV on Mn and 2.5 eV on Fe)", "starting_structure": "a calculated one from the Alexandria database"}, "values": {"refractive_index_at_long_wavelengths": 2.52, "electronic_permittivity": 6.35, "refractive_index_at_589_nm": 2.69, "refractive_index_at_589_nm_by_polarisation": {"across c": 2.87, "along c": 2.27}, "birefringence_at_long_wavelengths": 0.528, "birefringence_at_589_nm": 0.609, "abbe_number": 11, "onset_of_direct_absorption_at_1_per_μm_eV": 3.11, "onset_above_band_gap_eV": 0.28, "onset_of_direct_absorption_at_10_per_μm_eV": 3.61, "direct_absorption_at_589_nm_per_μm": 0, "efficiency_of_an_ideal_solar_cell_0.5_μm_thick_by_direct_absorption_percent": 3.0}, "ground_state": {"method": "r²SCAN+U+rVV10", "program": "dft", "energy_above_hull_meV_per_atom": 147, "magnetic_order": "ferromagnetic", "kind_of_order_is_decided_in_this_method": false}, "notes_on_the_results": {"notes": ["Every transition is moved up by 1.20 eV, which makes the least direct gap 3.08 eV, as in HSE06. The band gap in HSE06 is 2.82 eV, and without a phonon or the flip of a spin nothing is absorbed between the two.", "The transition across r²SCAN+U+rVV10's least direct gap, at a point near k = (0, 0.45, 0.9), is weak: its Kane energy 2|p|²/m is 0.14 eV, as a mean over polarisations (0.02 across c and 0.39 along c). The first transition at that point whose mean Kane energy is 1 eV or more lies 0.70 eV higher.", "Some polarisation reaches 1 per μm at 3.08 eV, and at 3.27 eV all of them do, a spread of 0.20 eV. By axis, it is first reached at 3.23 eV across c and 3.08 eV along c.", "Up to 10 eV, the mean ε₂, smoothed by 0.1 eV, has peaks of 11 at 4.6 eV, 11 at 5.3 eV and 8.5 at 6.4 eV.", "Sunlight (AM1.5G) offers 2.9 mA/cm² above the band gap of 2.82 eV, of which a film 500 nm thick on a mirror, with no reflection at its front, absorbs 1.3 by direct transitions. With only the radiative loss of a perfect absorber with that gap, a film's efficiency would be 3.0%.", "The order of its spins splits polarisations that the given structure makes alike, so the spread of the onsets is unsure, and the birefringence may owe something to that order.", "The remaining notes are on the crystal's structure and ground state.", "Another structure of this formula, one from the Materials Project in space group P6_3mc, lies 32 meV per atom below the crystal.", "The magnetic order is undecided, since the lowest states are too close to rank with confidence.", "The gap depends on the order: in r²SCAN+U+rVV10 and on the same k-points, another state, with opposed spins and no net moment, has a gap that is 0.23 eV wider."]}, "run_times": {"this_property": ["HSE06 single point with band energies (12 atoms, 60 k-points, bands at 5 k-points, spin-polarised): 31 s on 16 vCPUs (AMD EPYC).", "r²SCAN+U+rVV10 single point with independent-particle optics (12 atoms, 384 k-points, 111 bands, k·p interpolation between the k-points, spin-polarised): 81 s on 16 vCPUs (AMD EPYC).", "r²SCAN+U+rVV10 single point with independent-particle optics (12 atoms, 384 k-points, 1 k-point for the optics, 37 empty bands, spin-polarised): 44 s on 16 vCPUs (AMD EPYC).", "Together these used 42 vCPU-minutes."]}}